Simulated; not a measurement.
{"formula": "CaMg8Cu4", "space_group": "I4/mmm", "property": "relaxed structure and formation energy", "method": {"name": "r²SCAN", "program": "dft", "known_error": "On alloys and other crystals with few anions or none in our tests, it missed measured formation enthalpies by 0.05 eV per atom and volumes by 1.5% on average. Its competing phases and elements may have used any of our builds. Put on one zero, their energies agreed within 0.13 meV per atom in nine of ten, but about one magnetic run in fifty ended in another state."}, "notes": ["A learned potential took the relaxation's first steps, and DFT finished it. No distortion of lower symmetry was looked for, except any that an order of spins or orbitals brings, so the crystal may be unstable against one.", "The hull is built from a list of measured and predicted phases of these elements, in the same method. Most of those were relaxed by a learned potential and then loosely by DFT, which in a few left the potential's cell as it was.", "In our tests the cohesive energies of 22 transition metals missed by 0.4 eV per atom on average, and a compound carries its elements' errors in proportion.", "The states at the Fermi level are averaged over about 0.1 eV.", "A label such as Mg1 counts that element's sites, in the structure's order.", "The formation energy is relative to fcc Ca, hcp Mg and fcc Cu.", "Our list of phases has no other structure of this formula, so none was compared."], "values": {"formation_energy_eV_per_atom": -0.064, "energy_above_hull_meV_per_atom": 44, "cohesive_energy_eV_per_atom": 2.48, "band_gap_eV": 0.0, "states_at_fermi_level_per_eV_per_atom": 0.41, "unenhanced_sommerfeld_coefficient_mJ_per_K2_per_mol_of_atoms": 0.98, "density_g_per_cm3": 3.33, "volume_Å3_per_atom": 18.76, "magnetic_order": "none", "dimensions_of_bonding": 3, "is_polar": false, "nearest_neighbours_Å": {"Cu–Cu": 2.69, "Mg–Cu": 2.75, "Ca–Mg": 3.25}, "neighbours": {"Ca": "12 Mg (4 at 3.25 and 8 at 3.41 Å) and 8 Cu at 3.62 Å", "Mg1": "4 Cu at 2.87 Å, 9 Mg at 2.93 to 3.44 Å and 1 Ca at 3.25 Å", "Mg2": "4 Cu at 2.75 Å, 6 Mg (2 at 2.93, 2 at 2.95 and 2 at 3.07 Å) and 2 Ca at 3.41 Å [distorted icosahedron]", "Cu": "2 Cu at 2.69 Å, 8 Mg (4 at 2.75 and 4 at 2.87 Å) and 2 Ca at 3.62 Å [icosahedron]"}, "lowest_mixture_of_other_formulas": [{"formula": "Mg2Cu", "space_group": "Fddd", "share_of_atoms": 0.615, "formation_energy_eV_per_atom": -0.095, "structure_is_from": "the Materials Project"}, {"formula": "CaMg2", "space_group": "P6_3/mmc", "share_of_atoms": 0.231, "formation_energy_eV_per_atom": -0.131, "structure_is_from": "the Materials Project"}, {"formula": "MgCu2", "space_group": "Fd-3m", "share_of_atoms": 0.154, "formation_energy_eV_per_atom": -0.126, "structure_is_from": "the Materials Project"}], "energy_above_that_mixture_meV_per_atom": 44}, "structure": {"cell": {"a": 9.516, "c": 5.387}, "sites": [["Ca", "2a", 0, 0, 0], ["Mg", "8i", 0.3416, 0, 0], ["Mg", "8j", 0.2808, 0.5, 0], ["Cu", "8f", 0.25, 0.25, 0.25]], "relaxed_in": "r²SCAN", "before_relaxation": {"source": "a calculated one from the Alexandria database", "space_group": "I4/mmm", "cell": {"a": 9.551, "c": 5.443}, "sites": [["Ca", "2a", 0, 0, 0], ["Mg", "8i", 0.3401, 0, 0], ["Mg", "8j", 0.2815, 0.5, 0], ["Cu", "8f", 0.25, 0.25, 0.25]]}}, "notes_on_the_results": {"notes": ["The relaxed crystal is itself among the listed phases, one from Alexandria.", "No lower state came from starting with parallel spins."]}, "run_times": {"relaxation_and_ground_state": ["The learned potential PET-MAD, first guess at the structure, which DFT may not use (13 atoms): 13 s on 4 vCPUs (AMD EPYC).", "r²SCAN single point, 5 runs (13 atoms): from 9 s (45 k-points, spin-polarised) to 19 s (160 k-points, spin-polarised, light settings) on 4 vCPUs, summing to 65 s.", "r²SCAN relaxation, 2 runs (13 atoms, 4 steps): 16 s (160 k-points) and 29 s (360 k-points) on 4 vCPUs (Intel Xeon).", "r²SCAN single point with band energies (13 atoms, 160 k-points, bands at 94 k-points): 44 s on 4 vCPUs (Intel Xeon Platinum 8124M).", "Together these used 11 vCPU-minutes."]}}